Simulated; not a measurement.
{"formula": "MoS2", "space_group": "P6_3/mmc", "property": "point defect", "of": {"defect": "interstitial Fe"}, "method": {"name": "HSE06 supercell at one k-point, with the atoms relaxed from where r²SCAN+rVV10 left them after a search in PBEsol, and corrected for its size, with r²SCAN+rVV10's changes of energy in a larger supercell of 114 atoms", "program": "VASP 6.6.1, with our DFT code for the band gap and the permittivities, our DFT code for the step to the valence-band top and the gap's change on relaxing, and pydefect 0.10.1 for the correction", "known_error": "Twelve levels of V to Ni in five semiconductors, none an oxide or halide, lay 0.2 eV too near the valence band on average and up to 0.75; those tests had no larger supercell and no relaxation in the hybrid. This method failed a later check on impurities of many sorts, though it would have passed without the cases in Ge. It missed 11 of 52 measured levels, and we allowed at most a fifth. With each missed one put at a band edge, it was off by 17% of the gap on average, and a guess of mid-gap by 24%. That leaves out 54 more, which it hadn't settled or hadn't been run for. Of the 33 in hosts other than Ge it missed 2, and was off by 9%, against that guess's 24%. Any check of this hybrid's levels against measurement, here or in the notes, used r²SCAN's step from the supercell's highest filled level to the valence-band top. None was repeated with the hybrid's own step, which is used here. That step is calculated in our DFT code, and is taken to be the same in VASP."}, "notes": ["Charges from +4 to −2 were calculated, in a supercell of 54 atoms whose images lie 9.5 Å apart. There, at one mean-value k-point, away from Γ, VASP relaxed 35 defect structures with PBEsol, and then, with r²SCAN+rVV10, the best at each charge that the defect held. A relaxation stops, often at its first step in the second functional, once it is predicted to gain under 4 meV more in the first or 8 meV in the second, and that gain is counted. One that runs out of steps may have up to 50 meV left. The size correction (after Kumagai and Oba) uses a static permittivity of 5.8 to 14.8 by axis.", "Only its likeliest places were calculated, so a lower one may have been missed. Only the nearest neighbours are listed, so longer bonds may be left out."], "caution": "Some of these results are doubtful; see the notes after them.", "values": {"host_band_gap_eV": 1.33, "stable_charges": [2, 1, 0], "transition_levels": [{"charges": "+2/+1", "above_valence_band_eV": 0.44, "below_conduction_band_eV": 0.9}, {"charges": "+1/0", "above_valence_band_eV": 1.24, "below_conduction_band_eV": 0.1}], "capture_of_a_carrier": {"charge_before": 2, "captures": "electron", "zero_phonon_line_eV": 0.9, "relaxation_energy_eV": 0.09, "mean_phonon_energy_meV": null, "huang_rhys_factor": null, "classical_barrier_to_nonradiative_capture_eV": null, "emission_peak_if_radiative_eV": 0.8, "emission_width_at_300_K_eV": 0.17}}, "structure": {"cell": {"a": 3.173, "c": 12.435}, "sites": [["Mo", "2c", "1/3", "2/3", 0.25], ["S", "4f", "1/3", "2/3", 0.6249]], "relaxed_in": "r²SCAN+rVV10", "starting_structure": "a measured one from the Crystallography Open Database"}, "ground_state": {"method": "r²SCAN+rVV10", "program": "our DFT code", "energy_above_hull_meV_per_atom": 0, "magnetic_order": "none"}, "notes_on_the_results": {"notes": ["VASP then relaxed the perfect cell and five of the defect's structures in HSE06, on the same lattice but without dispersion forces. The perfect cell's atoms moved by up to 0.02 Å, which gained 0.19 eV, and the defect's structures were given the same moves beforehand. The valence-band top is the perfect cell's highest level, moved by HSE06's own step from its k-point to the true top. The gap of 1.33 eV is HSE06's by our DFT code on r²SCAN's structure, less the 0.14 eV by which relaxing narrowed it in the crystal's own cell. The step from the perfect cell's highest filled level to the valence-band top is 0.36 eV, by two HSE06 runs in our DFT code: the relaxed perfect supercell at its one k-point, and the crystal's own cell on a k-mesh, with its atoms given that part of the supercell's moves which keeps the crystal's symmetry. Having only one k-point shifts that level, usually downwards through the exact exchange, and counting the step from it cancels that error.", "With r²SCAN+rVV10, VASP also relaxed the states that are stable or nearly so in a larger supercell, of 114 atoms whose images lie 13.8 Å apart, and corrected them likewise. That changed their energies by +0.23 eV at +2, +0.05 eV at +1, +0.02 eV at 0, +0.03 eV at −1 and +0.13 eV at −2. HSE06 wasn't run in that cell, and its energies at those charges are given the same changes. A still larger cell might move a level by up to as much again, either way.", "As the Fermi level rises through the gap, the defect's charge goes from +2 to +1, then 0. (+2/+1) lies 0.44 eV above the valence-band top and 0.90 eV below the conduction-band bottom. (+1/0) lies 1.24 eV above the valence-band top and 0.10 eV below the conduction-band bottom. No negative state was found to be stable in the gap (though the crossing (0/−1) lies only 0.16 eV inside the conduction band).", "Counting from the valence-band top, the study from r²SCAN+rVV10's energies, in HSE06's gap of 1.47 eV on r²SCAN's structure, has (+2/+1) at 0.10 eV; (+1/0) at 0.84 eV; (0/−1) at 1.27 eV; (−1/−2) at 1.37 eV.", "At a charge of +2, with four unpaired electrons and 89% of the atoms' spin on one Fe, it has 6 S at 2.44 Å. At a charge of +1, with three unpaired electrons and 88% of the atoms' spin on one Fe, it has 4 S at 2.17 to 2.28 Å. At a charge of 0, with two unpaired electrons and 71% of the atoms' spin on one Fe, it has 4 S at 2.17 to 2.25 Å.", "The defect's own relaxation in HSE06 gained 0.03 eV at +2, 0.05 eV at +1, 0.13 eV at 0, 0.22 eV at −1 and 0.01 eV at −2.", "At a charge of +2 the defect can capture an electron from the conduction-band bottom, which frees 0.90 eV. The atoms then rearrange, by 27.5 amu^½ Å in mass-weighted distance, and give 0.09 eV to phonons, so the emission peaks at 0.80 eV. An atom moves by 1.5 Å or more, so that distance is too long if a like site lies nearer. By the forces that set off that motion, the phonons' mean energy is 12 meV, and so the Huang–Rhys factor is 8.1. That makes the band 0.08 eV wide at half its height in the cold, and 0.17 eV at 300 K. The two states' parabolas cross 1.7 eV up, which is the classical barrier to capture without light. Any error in HSE06's gap passes into these energies. One pair of parabolas doesn't describe so long a move, so the phonons' energy, the Huang–Rhys factor and the barrier can't be trusted. This isn't the light of a transition within Fe's own d or f shells, which wasn't calculated. In our one test, HSE06 put the emission of C in GaN 0.6 eV too low.", "At a charge of −2 at least one starting structure didn't settle, or rearranged the whole cell, and is left out. Where Fe has a partly filled d or f shell, its levels are less sure, since its starting structures and spins come from semilocal functionals, and a hybrid too can misplace such a shell.", "The functionals r²SCAN+rVV10 and HSE06 agree that this defect can turn positive (a donor level), but not on whether it can also turn negative (an acceptor level): in r²SCAN+rVV10 it is stable at a charge of +2, +1, 0, −1 and −2; in HSE06 at +2, +1 and 0. A level counts here however deep it is, and needn't dope the crystal. The defect has no settled list of charges in DD-RSH-CAM. Of the levels that can be compared, (+1/0) differs most: r²SCAN+rVV10 and HSE06 put it 57% and 93% of the way up their gaps, and differ by 36% of the gap. Levels that aren't settled in DD-RSH-CAM are left out of this comparison, and the functionals may differ more on those. These results aren't independent: each hybrid starts from r²SCAN+rVV10's structures and spins and tries no other charge, and r²SCAN+rVV10 takes HSE06's band edges.", "At least one of VASP's SCFs in the hybrid diverged. Our script discards such an SCF and tries again, with gentler mixing or else by direct minimisation (ALGO = All), which the inputs here may not show. A retry can fail too, or end in an electronic state that isn't the lowest.", "The remaining notes are on the crystal's structure and ground state.", "At its size, the gap in r²SCAN+rVV10 is typically 20 to 40% too narrow, by our tests, and can be under half the real one."]}, "run_times": {"this_property": ["Our DFT code, r²SCAN single point, 2 runs (6 atoms): 4 s (98 k-points) and 9 s (432 k-points) on 4 vCPUs (Intel Xeon).", "Our DFT code, r²SCAN single point with band energies, 4 runs (6 atoms): from 7 s (98 k-points, bands at 8 k-points) to 11 s (98 k-points, bands at 79 k-points) on 4 vCPUs (Intel Xeon), summing to 34 s.", "Our DFT code, HSE06 single point with band energies (6 atoms, 243 k-points, bands at 4 k-points): 47 s on 16 vCPUs (Intel Xeon).", "Our DFT code, r²SCAN DFPT Γ-point phonons, permittivity and Born charges with their ground state (6 atoms, 243 k-points, further k-points of its own for the field's response): 12 s on 16 vCPUs (Intel Xeon).", "pydefect, finite-size charge corrections, 44 runs: 1 to 3 s each on 4 vCPUs, summing to 1.8 min.", "Our DFT code, HSE06 single point of the perfect supercell for the step to the valence-band top (54 atoms, 1 k-point): 11 s on 16 vCPUs (Intel Xeon).", "Our DFT code, HSE06 single point with band edges, on the relaxed atoms, for the step to the valence-band top (6 atoms, 162 k-points): 8 s on 16 vCPUs (Intel Xeon).", "Our DFT code, HSE06 single point with band edges for the step to the valence-band top (6 atoms, 162 k-points): 7 s on 16 vCPUs (Intel Xeon).", "Its runs, timed or not, include those on the perfect crystal, and the semilocal search for the defect's structures."]}}